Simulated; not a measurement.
{"formula": "CuGaO2", "space_group": "R-3m", "property": "relaxed structure and ground state", "method": {"name": "SCAN", "program": "VASP 6.6.1", "in_general": "The crystal is relaxed with density functional theory in VASP, a plane-wave PAW code, using SCAN, a meta-GGA functional, with spin. DFT starts from a learned potential's guess (PET-MAD or PET-OMat) where that lies near the starting structure, and from the starting structure too where the guess goes far. A few collinear magnetic orders are tried wherever a moment survives, and the relaxation keeps the starting symmetry unless such an order lowers it. All this is at 0 K, for perfectly ordered crystals, without zero-point energy, spin–orbit coupling, a Hubbard U or long-range dispersion forces. VASP gives the energies, forces and stresses, and our own optimiser moves the atoms and the cell, with the stress corrected for the finite cutoff."}, "structure": {"cell": {"a": 2.969, "c": 17.119}, "sites": [["Cu", "3a", 0, 0, 0], ["Ga", "3b", 0, 0, 0.5], ["O", "6c", 0, 0, 0.1078]], "relaxed_in": "SCAN", "starting_structure": "a calculated one from the Materials Project", "before_relaxation": {"space_group": "R-3m", "cell": {"a": 2.971, "c": 17.187}, "sites": [["Cu", "3a", 0, 0, 0], ["Ga", "3b", 0, 0, 0.5], ["O", "6c", 0, 0, 0.1078]]}}, "values": {"volume_Å3_per_atom": 10.89, "density_g_per_cm3": 6.3, "formation_energy_eV_per_atom": -1.485, "band_gap_eV": 1.24, "least_direct_gap_eV": 2.17, "magnetic_order": "none"}, "notes_on_the_results": {"notes": ["Relaxed CuGaO₂: space group R-3m, 4 atoms in the primitive cell, 10.89 Å³ per atom, 6.30 g/cm³", "Neighbours: Cu has 2 O at 1.85 Å (180° apart). Ga has 6 O at 1.99 Å [GaO₆ octahedron, angles 83 to 97°]. O has 1 Cu at 1.85 Å and 3 Ga at 1.99 Å. The shortest Cu–Cu distance is 2.97 Å, Ga–Ga 2.97 Å and Cu–Ga 3.33 Å.", "Formation energy: −1.485 eV per atom, from fcc Cu (space group Fm-3m), α-Ga (space group Cmce) and O₂ molecules.", "Magnetism: no moments. No lower state came from starting with parallel or opposed spins.", "Band gap (SCAN): 1.24 eV, indirect, from a point near k = (0.2, 0.4, 1) to Γ. The least direct gap is 2.17 eV, at Γ. Here k is in the reciprocal axes of the conventional cell."]}, "run_times": {"this_calculation": ["The learned potential PET-MAD, first guess at the structure, which DFT may not use (4 atoms): 10 s on 4 vCPUs (AMD EPYC).", "VASP, SCAN single point, 5 runs: from 59 s (4 atoms, 128 k-points, light settings) to 19 min (4 atoms, 108 k-points, spin-polarised, light settings) on 4 vCPUs, summing to 39 min.", "The learned potential PET-OMat, finite-difference Hessian to precondition DFT's relaxation (4 atoms): 11 s on 4 vCPUs (AMD EPYC).", "VASP, SCAN relaxation (4 atoms, 108 k-points, 3 steps): 5.3 min on 4 vCPUs (AMD EPYC).", "VASP, SCAN single point with band energies (4 atoms, 256 k-points, bands at 180 k-points): 6.0 min on 4 vCPUs (AMD EPYC).", "Together these used 3.4 vCPU-hours."]}}